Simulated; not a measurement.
{"formula": "Hf2ON2", "space_group": "I4/mmm", "property": "point defect", "of": {"defect": "N on O's site"}, "method": {"name": "DD-RSH-CAM supercell at one k-point, with the atoms held where r²SCAN left them after a search in PBEsol, and corrected for its size", "program": "VASP 6.6.1, with our DFT code for the band gap and the permittivities, and pydefect 0.10.1 for the correction", "known_error": "This sort of defect wasn't checked systematically, but donors' levels deeper than 0.1 eV were 0.4 eV from measured ones on average, and anion vacancies' 0.2 eV."}, "notes": ["Charges from +1 to −1 were calculated, in a supercell of 60 atoms whose images lie 10.9 Å apart. There, at one mean-value k-point, away from Γ, VASP relaxed seven defect structures with PBEsol, and then, with r²SCAN, the best at each charge that the defect held. A relaxation stops, often at its first step in the second functional, once it is predicted to gain under 4 meV more in the first or 8 meV in the second, and that gain is counted. One that runs out of steps may have up to 50 meV left. The size correction (after Kumagai and Oba) uses a static permittivity of 6.4 to 15.0 by axis.", "Only the nearest neighbours are listed, so longer bonds may be left out.", "The remaining notes are on the crystal's structure and ground state.", "The gap in r²SCAN is typically 20 to 30% too narrow, by our tests."], "values": {"host_band_gap_eV": 3.86, "stable_charges": [0, -1], "transition_levels": [{"charges": "0/-1", "above_valence_band_eV": 1.66, "below_conduction_band_eV": 2.2}]}, "structure": {"cell": {"a": 3.991, "c": 10.852}, "sites": [["Hf", "4e", 0, 0, 0.179], ["O", "2a", 0, 0, 0], ["N", "4d", 0, 0.5, 0.25]], "relaxed_in": "r²SCAN", "starting_structure": "a calculated one from the Open Quantum Materials Database"}, "ground_state": {"method": "r²SCAN", "program": "our DFT code", "energy_above_hull_meV_per_atom": 46, "magnetic_order": "none"}, "notes_on_the_results": {"notes": ["VASP then ran DD-RSH-CAM on two of the defect's structures and on the perfect cell, with the atoms held. Those are the states that were stable in r²SCAN or might become so, and the hybrid hasn't tested any other charge. The valence-band top is the perfect cell's highest level, moved by r²SCAN's step from its k-point to the true top, and the gap of 3.9 eV is DD-RSH-CAM's by our DFT code. These values leave out spin–orbit coupling, which hardly changes the ground state's gap. DD-RSH-CAM's share of exact exchange falls from 100% at short range to 20% at long range, which is the inverse of the crystal's electronic permittivity, and is half way between at 0.4 Å. Where a band edge is made of d levels whose shell isn't full, DD-RSH-CAM's gap can be far too wide: by 1 to 3 eV in the monoxides from MnO to NiO (Liu et al., 2020, J. Phys.: Condens. Matter 32, 015502). In our tests it is 0.7 eV too wide in TiO₂, whose shell is empty, and in LiCoO₂, whose cobalt has no moment, it is 6.5 eV where HSE06 gives 4.2.", "As the Fermi level rises through the gap, the defect's charge goes from 0 to −1. (0/−1) lies 1.66 eV above the valence-band top and 2.20 eV below the conduction-band bottom. No positive state was found to be stable in the gap.", "Counting from the valence-band top, the study from r²SCAN's energies, in HSE06's gap of 3.0 eV, has (0/−1) at 0.87 eV. That puts (0/−1) 2.15 eV below HSE06's conduction-band bottom.", "At a charge of −1, it has 2 Hf at 1.93 Å, where O had 2 Hf at 1.94 Å. At a charge of 0, with one unpaired electron and 86% of the atoms' spin on one N, it has 2 Hf at 2.03 Å, where O had 2 Hf at 1.94 Å.", "The remaining notes are on the crystal's structure and ground state.", "The crystal's relaxation began in space group C2/m with 5 atoms in the primitive cell, and ended within 0.03 Å of the higher symmetry of space group I4/mmm.", "The crystal lies 46 meV per atom above another structure of this formula, one from the Materials Project in space group P1."]}, "run_times": {"this_property": ["Our DFT code, r²SCAN DFPT permittivity and Born charges with their ground state (5 atoms, 192 k-points, 768-point k-mesh for the field's response in a reduced basis, 2,160-point k-mesh for the sum of the electric susceptibility): 5.5 min on 4 vCPUs (AMD EPYC).", "Our DFT code, RPA@r²SCAN dielectric matrix at one q-point with its ground state (5 atoms, 9 k-points, 776 empty bands, 150 eV screening cutoff): 9 s on 4 vCPUs (AMD EPYC).", "Our DFT code, DD-RSH-CAM single point (5 atoms, 128 k-points): 24 s on 16 vCPUs (AMD EPYC).", "Our DFT code, DD-RSH-CAM's screened stand-in single point with band energies (5 atoms, 128 k-points, bands at 5 k-points): 48 s on 16 vCPUs (AMD EPYC).", "Our DFT code, r²SCAN single point, 2 runs (5 atoms): 4 s (128 k-points) and 6 s (512 k-points) on 4 vCPUs (AMD EPYC).", "Our DFT code, HSE06 single point with band energies (5 atoms, 128 k-points, bands at 5 k-points): 42 s on 16 vCPUs (AMD EPYC).", "Our DFT code, r²SCAN single point with band energies (5 atoms, 243 k-points, bands at 4 k-points): 5 s on 4 vCPUs (AMD EPYC).", "Our DFT code, r²SCAN DFPT Γ-point phonons, permittivity and Born charges with their ground state (5 atoms, 192 k-points, 768-point k-mesh for the field's response in a reduced basis, 2,160-point k-mesh for the sum of the electric susceptibility): 2.3 min on 16 vCPUs (AMD EPYC).", "pydefect, finite-size charge corrections, 8 runs: 2 to 3 s each on 4 vCPUs, summing to 18 s.", "Its runs, timed or not, include those on the perfect crystal, and the semilocal search for the defect's structures."]}}